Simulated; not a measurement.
{"material": "amorphous As₅₀Te₄₀Se₁₀", "nominal_atomic_percent": {"As": 50.0, "Se": 10.0, "Te": 40.0}, "how_its_cells_were_made": "A learned potential (a NEP) cooled 6 melts of about 100 atoms (starting temperature 1200 K) at 0.7 K/ps, under 0.3 GPa, and another, PET-MAD, annealed them. VASP, in r²SCAN+rVV10 without spin, then relaxed each glass's atoms and volume at 0 K. The melts were cooled under a load, which was chosen to bring six trial glasses near their measured densities. So fast a quench leaves more disorder than a real glass has, and the composition may really crystallise or unmix.", "cells": 6, "density": {"method": "The volume that VASP's r²SCAN+rVV10 gave after the learned potential's quench.", "known_error": "It was about 4% under the measured density in 32 chalcogenide glasses and films.", "g_per_cm3": 5.24}, "thermal_conductivity": {"method": "Calculated by the harmonic theory of Allen and Feldman, in r²SCAN+rVV10 without spin, by our plane-wave PAW DFT code. That relaxed each cell's atoms again at its volume, to 0.003 eV/Å, and found its force constants by perturbation theory, at 300 eV and Γ. They were interpolated to 4×4×4 wavevectors, with the long-ranged forces of the Born charges. Those forces are left out in cells 2 and 3, where the filled and empty levels at that k-point, which may be a defect's, lie within 0.5 eV, and the levels there are smeared by 0.05 eV. A mode's diffusivity sums its couplings to the others by the heat flux, and we gave that sum's delta function a Gaussian's standard deviation of 0.33 to 0.34 meV, which is four spacings of the lower half of the modes. The modes have Bose–Einstein statistics, and the structure is frozen at every temperature. Anharmonicity, the long free paths of sound waves, any electrons' heat and a film's interfaces are left out.", "known_error": "It usually reads low, and it failed its check on changes. For about 35 chalcogenide glasses and films at room temperature, it gave a median of about 0.75 of the measured value, and 0.6 to 1.15 for eight in ten. Most bulk selenides read about 0.7, as did Ge₂Sb₂Te₅, the best-measured film, while one laboratory's films and two Te-rich glasses mostly read high. It followed the changes among bulk Ge–Ga–Se glasses, but among like tellurides it did worse than assuming none. Other temperatures are unchecked, and many such glasses soften or crystallise below 600 K.", "numerical_tests": "In tests on about ten chalcogenide cells, another k-point moved the value at 300 K by up to 4%, and the recommended 500 eV by about 1% at most. Leaving out the Born charges' forces lowered it by 2 to 6%. VASP's force constants, with our own sum, gave 7% more in one cell. Twice the atoms moved GeSe₂'s by −1 ± 3%.", "cautions": ["Some of these results are doubtful; see the notes after them."], "at_300_k_w_per_m_k": 0.138, "its_standard_error_over_the_cells": 0.004, "by_cell_at_300_k_w_per_m_k": {"1": 0.134, "2": 0.124, "3": 0.139, "4": 0.139, "5": 0.145, "6": 0.151}, "thermal_diffusivity_at_300_k_mm2_per_s": 0.106, "by_temperature_w_per_m_k": {"100 K": 0.129, "150 K": 0.135, "200 K": 0.137, "250 K": 0.138, "300 K": 0.138, "400 K": 0.139, "500 K": 0.139, "600 K": 0.14}, "notes_on_the_results": {"cautions": ["In cell 6, some interpolated modes away from Γ are imaginary, and are left out."]}}, "minimum_thermal_conductivity": {"method": "Cahill and Pohl's formula, for comparison, with the speeds of sound from Voigt's averages of VASP's r²SCAN+rVV10 elastic constants. For those a learned potential proposed how the ions follow a strain.", "known_error": "It reads high. For about 35 chalcogenides, the value at 300 K was a median 1.3 times the measured one, and 1.1 to 2.1 for eight in ten. Such cells' Young's moduli average about 14% under the measured ones, so the speeds are probably a little low.", "longitudinal_and_transverse_speeds_km_per_s": [2.31, 1.24], "at_300_k_w_per_m_k": 0.27, "at_high_temperature_w_per_m_k": 0.27}, "thermodynamics": {"method": "Our harmonic sums over the same r²SCAN+rVV10 modes of our DFT code, at constant volume.", "known_error": "They weren't checked against measurements. They leave out anharmonicity, expansion, the glass transition and the configurational entropy.", "heat_capacity_j_per_g_k": {"100 K": 0.195, "150 K": 0.225, "200 K": 0.238, "250 K": 0.245, "300 K": 0.249, "400 K": 0.253, "500 K": 0.255, "600 K": 0.256}, "vibrational_entropy_at_300_k_j_per_k_and_mole_of_atoms": 44.6, "zero_point_energy_mev_per_atom": 22.7}, "vibrations": {"method": "Our sums over the same harmonic r²SCAN+rVV10 modes and Allen–Feldman diffusivities of our DFT code, with the cells pooled. A participation ratio is 1 where all atoms share a mode's energy equally.", "known_error": "They weren't checked against measurements. In four cells of various glasses, VASP's wavenumbers agreed within about 5 cm⁻¹ (root mean square). So small a cell describes the lowest band poorly, and overstates a localised mode's participation ratio.", "columns": ["per cent of the modes", "their mean diffusivity in mm²/s", "per cent of the conductivity at 300 K", "their mean participation ratio at Γ", "per cent of the infrared intensity at Γ, by the Born charges of cells 1, 4, 5 and 6"], "by_wavenumber_per_cm": {"0 to 20": [2.9, 0.435, 12.5, 0.33, 0.9], "20 to 40": [10.5, 0.269, 27.6, 0.44, 3.8], "40 to 60": [13.0, 0.197, 25.0, 0.44, 6.0], "60 to 80": [12.9, 0.136, 17.0, 0.42, 7.7], "80 to 100": [10.2, 0.084, 8.3, 0.38, 8.0], "100 to 120": [6.7, 0.047, 3.0, 0.25, 6.7], "120 to 140": [3.8, 0.02, 0.7, 0.11, 8.7], "140 to 160": [2.9, 0.014, 0.4, 0.07, 9.4], "160 to 180": [5.6, 0.018, 0.9, 0.1, 12.4], "180 to 200": [9.2, 0.021, 1.8, 0.15, 13.0], "200 to 220": [8.8, 0.019, 1.5, 0.14, 8.1], "220 to 240": [8.4, 0.013, 0.9, 0.11, 9.9], "240 to 260": [4.4, 0.009, 0.3, 0.08, 3.9], "260 to 280": [0.5, 0.002, 0.0, 0.04, 1.3], "280 to 300": [0.1, 0.0, 0.0, 0.03, 0.1]}}, "dielectric_response": {"method": "Perturbation theory in r²SCAN+rVV10 by our DFT code, on one shifted k-point, with the ions' part from the harmonic modes at Γ. One soft mode can dominate that part in a cell, so these are medians over cells 1, 4, 5 and 6.", "known_error": "These weren't checked against measurements, and defect levels in a quenched cell's gap can inflate them. In 99 chalcogenide cells the electronic constant was a median 6% above that of a method in VASP, and the static one 9%. In cells 1, 4, 5 and 6, the program warned that the k-points may be too few for this response.", "electronic_dielectric_constant": 16.0, "static_dielectric_constant": 25.2, "mean_born_charges_e": {"As": 0.74, "Se": -1.53, "Te": -0.55}}, "run_times": ["r²SCAN+rVV10 relaxation, perturbation theory with a field and Allen–Feldman sums in our DFT code, 4 runs (100 atoms): 1,058 to 1,281 s each on 16 vCPUs (AMD EPYC).", "r²SCAN+rVV10 relaxation, perturbation theory and Allen–Feldman sums in our DFT code, 2 runs (100 atoms): 1,092 to 1,103 s each on 16 vCPUs (AMD EPYC)."]}